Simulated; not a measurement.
{"formula": "MnBr2", "space_group": "P-3m1", "property": "relaxed structure and ground state", "method": {"name": "r²SCAN", "program": "dft", "in_general": "The crystal is relaxed with density functional theory in a plane-wave PAW code, using r²SCAN, a meta-GGA functional, with spin. DFT starts from a learned potential's guess (PET-MAD or PET-OMat) where that lies near the starting structure, and from the starting structure too where the guess goes far. A few collinear magnetic orders are tried wherever a moment survives, and the relaxation keeps the starting symmetry unless such an order lowers it. All this is at 0 K, for perfectly ordered crystals, without zero-point energy, spin–orbit coupling, a Hubbard U or long-range dispersion forces."}, "caution": "Some of these results are doubtful; see the notes after them.", "structure": {"cell": {"a": 3.863, "c": 6.527}, "sites": [["Mn", "1a", 0, 0, 0], ["Br", "2d", "1/3", "2/3", 0.2312]], "relaxed_in": "r²SCAN", "starting_structure": "a calculated one from the Materials Project", "before_relaxation": {"space_group": "P-3m1", "cell": {"a": 3.871, "c": 6.483}, "sites": [["Mn", "1a", 0, 0, 0], ["Br", "2d", "1/3", "2/3", 0.2321]]}}, "values": {"volume_Å3_per_atom": 28.11, "density_g_per_cm3": 4.23, "formation_energy_eV_per_atom": -1.238, "cohesive_energy_eV_per_atom": 3.2, "band_gap_eV": 3.12, "least_direct_gap_eV": 3.15, "magnetic_order": "antiferromagnetic", "net_spin_moment_μB_per_formula_unit": 0.0, "largest_atomic_spin_moment_μB": 4.51}, "notes_on_the_results": {"notes": ["Relaxed MnBr₂: space group P-3m1, 3 atoms in the primitive cell, 28.11 Å³ per atom, 4.23 g/cm³", "Neighbours: Mn has 6 Br at 2.69 Å [MnBr₆ octahedron]. Br has 3 Mn at 2.69 Å. The shortest Mn–Mn distance is 3.86 Å.", "The strongest bonds, judged by their lengths, form layers, and the shortest contact between those is Br–Br at 4.16 Å.", "DFT ends in this structure both from the starting structure and from a learned potential's guess.", "Formation energy: −1.238 eV per atom, from antiferromagnetic δ-Mn (space group Im-3m, lower in r²SCAN than its usual form) and solid Br₂ (space group Cmce).", "Magnetism: antiferromagnetic, with no net moment. Spins are opposed in 2/3 of the Mn–Mn pairs at 3.86 Å. The moments within atomic spheres, whose radii are about 0.4 of each atom's shortest bond and so grow with it, are Mn ±4.51 μB.", "This is the lowest state found from six collinear starts. On the structure relaxed from parallel spins, rougher runs with fewer k-points give the states these energies in meV per Mn, by the share of Mn–Mn pairs that are opposed: this order (2/3 at 3.87 Å, all at 6.52 Å and 1/3 at 6.70 Å), −2.6; 2/3 at 3.87 Å, none at 6.52 Å and 1/3 at 6.70 Å, −2.5; 2/3 at 3.87 Å, none at 6.52 Å and 2/3 at 6.70 Å, −1.5; 2/3 at 3.87 Å, all at 6.52 Å and 2/3 at 6.70 Å, −1.3; parallel, 0. With each relaxed and with the full k-points, this state lies 2.8 meV per Mn below parallel spins. The list leaves out further states, from −1.0 up.", "This order shifts atoms by up to 0.01 Å, which is averaged out in the structure above.", "Band gap (r²SCAN): 3.12 eV, indirect. The least direct gap is 3.15 eV. That is in the zone of the magnetic cell, which is 4 times as large as the crystal's primitive cell and folds its bands."]}, "run_times": {"this_calculation": ["r²SCAN single point, 13 runs (spin-polarised): from 4 s (3 atoms, 144 k-points) to 8 s (12 atoms, 36 k-points, light settings) on 4 vCPUs, summing to 64 s.", "r²SCAN relaxation, 4 runs (3 atoms, spin-polarised): from 4 s (75 k-points, 2 steps) to 11 s (576 k-points, 3 steps) on 4 vCPUs, summing to 29 s.", "r²SCAN relaxation, 2 runs (spin-polarised): 18 s (6 atoms, 288 k-points, 6 steps) and 25 s (12 atoms, 144 k-points, 4 steps) on 16 vCPUs.", "r²SCAN single point with band energies, 3 runs (12 atoms, 144 k-points, spin-polarised): from 8 s (bands at 22 k-points) to 16 s (bands at 28 k-points) on 16 vCPUs (AMD EPYC), summing to 36 s.", "Together these used 27 vCPU-minutes."]}}